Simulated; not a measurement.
{"formula": "V3Ge0.5As0.5", "space_group": "Pm-3n", "property": "random alloy", "of": {"alloy": "V3Ge1-xAsx", "x": 0.5}, "method": {"name": "r²SCAN on a special quasirandom cell of 64 atoms, at 0 K and without the entropy of mixing", "program": "The DFT code, and icet 4.0 for the arrangement", "known_error": "We have no test on such alloys, and in our tests on eight alloys of two metals, the mixing energy missed the measured or fitted one by 17 meV per atom on average, and by 48 in Cu–Au."}, "notes": ["The distances are means over each shared site's 12 nearest atoms."], "caution": "Some of these results are doubtful; see the notes after them.", "values": {"mixing_energy_meV_per_atom": -2.8, "interaction_parameter_eV_per_shared_site": -0.044, "formation_energy_eV_per_atom": -0.458, "net_spin_moment_μB_per_atom": 0.0, "density_g_per_cm3": 7.15, "volume_Å3_per_atom": 13.16, "volume_above_vegards_law_percent": 0.1, "mean_nearest_neighbour_distances_Å": {"V–Ge": 2.64, "V–As": 2.64}}, "structure": {"cell": {"a": 4.721}, "sites": [["V", "6c", 0.25, 0, 0.5], [{"Ge": 0.5, "As": 0.5}, "2a", 0, 0, 0]], "relaxed_in": "r²SCAN", "starting_structure": "one between the relaxed V3Ge and V3As, both begun in the structure of V3Ge, which is a measured one from the Crystallography Open Database"}, "ground_state": {"method": "r²SCAN", "program": "dft", "energy_above_hull_meV_per_atom": 0}, "notes_on_the_results": {"notes": ["The mixing energy takes the end members on the cell's own k-points, and would be −2.7 meV per atom with them on their usual meshes. In our tests on small cells of metals, the k-points left errors of up to 4 meV per atom in the mixing energy.", "The cell's spins were started in the ferromagnetic order that was found for V3Ge. No other start was tried, so a lower state may exist, and a real alloy's spins may be disordered. The mixing energy is taken from each end member's own lowest state, which for V3As has no moments.", "The cell ended with next to no moment.", "The structure is the supercell's average, in V3Ge's symmetry, and the atoms lie up to 0.01 Å from its sites. A learned potential took the relaxation's first steps, and DFT finished it.", "The formation energy is relative to bcc V, black As (not its usual form) and diamond Ge.", "Another structure of this formula, one from OQMD in space group Pm-3, lies 2 meV per atom below the crystal, which counts as a tie, and has nearly the same volume."]}, "run_times": {"this_property": ["r²SCAN single point, 11 runs (8 atoms): from 6 s (500 k-points, light settings) to 53 s (500 k-points, spin-polarised, light settings) on 4 vCPUs, summing to 3.7 min.", "r²SCAN single point, 3 runs (16 atoms, spin-polarised, light settings): from 5 s to 16 s (both of those: 250 k-points) on 16 vCPUs, summing to 28 s.", "r²SCAN relaxation (8 atoms, 500 k-points, spin-polarised, 4 steps): 4 s on 16 vCPUs (AMD EPYC).", "r²SCAN single point (16 atoms, 432 k-points, spin-polarised): 31 s on 16 vCPUs (AMD EPYC).", "r²SCAN single point with band energies, 2 runs (8 atoms, 864 k-points, bands at 85 k-points, spin-polarised): 9 to 10 s each on 16 vCPUs (AMD EPYC).", "The learned potential PET-OMat, first guess at the structure, which DFT may not use (8 atoms): 8 s on 4 vCPUs (AMD EPYC).", "r²SCAN single point, 10 runs (8 atoms): from 4 s (5×5×5 k-mesh, spin-polarised) to 80 s (1,200 k-points, spin-polarised) on 4 vCPUs, summing to 2.9 min.", "r²SCAN single point, 4 runs: from 9 s (16 atoms, 6×6×6 k-mesh, spin-polarised, light settings) to 4.2 min (64 atoms, 150 k-points) on 16 vCPUs (AMD EPYC), summing to 4.8 min.", "r²SCAN relaxation, 2 runs (8 atoms): 6 s (256 k-points, 4 steps) and 6 s (500 k-points, 2 steps) on 4 vCPUs (AMD EPYC).", "r²SCAN relaxation, 2 runs (64 atoms, 4×4×4 k-mesh, spin-polarised, 4 steps): 8.4 to 8.9 min each on 16 vCPUs (AMD EPYC).", "r²SCAN single point with band energies, 2 runs (8 atoms, 500 k-points, bands at 85 k-points): 7 s each on 4 vCPUs (AMD EPYC).", "The learned potential PET-OMat, relaxations of the shaken end members, with the choice of their supercell (64 atoms): 27 s on 4 vCPUs (AMD EPYC).", "icet and the learned potential PET-OMat, search for a special quasirandom structure, and its relaxation to start DFT from (64 atoms): 16 s on 4 vCPUs (AMD EPYC).", "Together these used 6.8 vCPU-hours.", "Its runs, timed or not, include those on its pure end members."]}}